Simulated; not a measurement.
{"formula": "Rh7Ir5", "space_group": "Cmmm", "property": "Mössbauer parameters", "of": {"nucleus": "193Ir"}, "method": {"name": "r²SCAN", "program": "dft", "known_error": "These runs use's own PAW data, which differ from the ground state's."}, "notes": ["Spin–orbit coupling is left out, which can move the gradients at and beside Ir. In our tests it moved some heavy elements' by next to nothing, and Bi's in Bi₂Se₃ by over half."], "caution": "Some of these results are doubtful; see the notes after them.", "structure": {"cell": {"a": 5.397, "b": 16.198, "c": 3.819}, "sites": [["Rh", "2a", 0, 0, 0], ["Rh", "4i", 0, 0.1679, 0], ["Rh", "8q", 0.2485, 0.4171, 0.5], ["Ir", "2b", 0.5, 0, 0], ["Ir", "4f", 0.25, 0.25, 0.5], ["Ir", "4i", 0, 0.3341, 0]], "relaxed_in": "r²SCAN", "starting_structure": "a calculated one from the Alexandria database"}, "values": {"sites": {"Ir1": {"isomer_shift_mm_per_s": 0.63, "quadrupole_splitting_mm_per_s": 0.47, "Vzz_1e21_V_per_m2": 2.92, "asymmetry": 0.48, "Vzz_axis": "along c"}, "Ir2": {"isomer_shift_mm_per_s": 0.42, "quadrupole_splitting_mm_per_s": -0.36, "Vzz_1e21_V_per_m2": -2.32, "asymmetry": 0.18, "Vzz_axis": "at 72° to its shortest bond (to Rh)"}, "Ir3": {"isomer_shift_mm_per_s": 0.45, "quadrupole_splitting_mm_per_s": -0.17, "Vzz_1e21_V_per_m2": -1.11, "asymmetry": 0.28, "Vzz_axis": "along b (along its bonds to Ir and Rh)"}}, "mean_isomer_shift_mm_per_s": 0.47}, "ground_state": {"method": "r²SCAN", "program": "dft", "energy_above_hull_meV_per_atom": 4, "magnetic_order": "none"}, "notes_on_the_results": {"notes": ["The parameters are for atoms at rest. Velocities are for the γ ray of 73 keV. The splitting has the sign of eQVzz, for the ground level's tabulated quadrupole moment Q of +751 mb (Stone, IAEA, INDC(NDS)-0833, 2021). A site's number counts its element's sites in the structure's order.", "At Ir1, a coarser mesh of k-points changes the quadrupole splitting by 0.03 mm/s.", "At Ir2, a coarser mesh of k-points changes the quadrupole splitting by 0.03 mm/s.", "At Ir3, a coarser mesh of k-points changes the quadrupole splitting by 0.02 mm/s.", "By Löwdin's projections in the DFT code, Ir1's d orbitals hold 7.81 electrons, and dxy + dx²−y² − (dxz + dyz)/2 − dz² is 0.00, with z along the axis of Vzz; Ir2's d orbitals hold 7.82 electrons, and dxy + dx²−y² − (dxz + dyz)/2 − dz² is +0.02, with z along the axis of Vzz; Ir3's d orbitals hold 7.84 electrons, and dxy + dx²−y² − (dxz + dyz)/2 − dz² is 0.00, with z along the axis of Vzz. These counts move charge from anions to cations, so they compare only between sites with like neighbours, and to about 0.03 electron. A positive imbalance makes Vzz more positive, but uneven p orbitals, which aren't counted, often outweigh it.", "The isomer shift is against Ir metal, from the density at the nucleus by a straight line that is fitted to the measured shifts of 7 sites. So few sites make the known error itself unsure, and five of them are complex ions, which we calculated in salts of our own choice."]}, "run_times": {"this_property": ["r²SCAN single point with electric field gradients (12 atoms, 1,056 k-points): 51 s on 4 vCPUs (Intel Xeon).", "r²SCAN single point with electric field gradients on a coarser k-mesh as a check (12 atoms, 486 k-points): 1.8 min on 4 vCPUs (Intel Xeon).", "r²SCAN single point (12 atoms, 486 k-points): 2.2 min on 4 vCPUs (Intel Xeon).", "Together these used 19 vCPU-minutes."]}}